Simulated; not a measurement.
{"formula": "TiTaSn4", "space_group": "I4/mcm", "property": "Bader charges", "method": {"name": "r²SCAN, with Bader's analysis of the density", "program": "our DFT code", "known_error": "In our tests on over 100 crystals, our DFT code's and VASP's mean charges of an element differed by 0.01 e in the median, and by about 0.3 e at most, in perchlorates, where our DFT code's match a calculation with all the electrons."}, "notes": ["A Bader charge is not an oxidation state: in a salt it's usually smaller, and in an alloy it also counts how the atoms share the space.", "Our own script averages the atoms' charges, and gives any maximum of the density on a bond between two like atoms of a non-metal or metalloid to those atoms.", "Electrons between the atoms, as in an electride, count as an atom's unless the density has a maximum there.", "The values leave out spin–orbit coupling.", "The remaining notes are on the crystal's structure and ground state.", "r²SCAN puts grey tin, the reference for Sn, about 0.1 eV per atom too far below white tin, the metal (against the real difference in Mehl et al., arXiv:2010.07168). So a metal's formation energy can be about 0.1 eV too high for each Sn atom, as our fit to measured intermetallics also finds, with a wide scatter. That changes its energy above the hull only where elemental Sn is a competing phase."], "structure": {"cell": {"a": 6.913, "c": 11.322}, "sites": [["Ti", "4c", 0, 0, 0], ["Ta", "4a", 0, 0, 0.25], ["Sn", "16l", 0.1575, 0.6575, 0.1322]], "relaxed_in": "r²SCAN", "starting_structure": "a calculated one from the Alexandria database"}, "values": {"mean_charges_e": {"Ti": 1.14, "Ta": 0.44, "Sn": -0.39}, "mean_basin_volumes_Å3": {"Ti": 12.5, "Ta": 18.2, "Sn": 26.1}}, "ground_state": {"method": "r²SCAN", "program": "our DFT code", "energy_above_hull_meV_per_atom": 77, "magnetic_order": "none"}, "run_times": {"this_property": ["Our DFT code, r²SCAN single point with Bader charges (12 atoms, 7×7×7 k-mesh): 60 s on 4 vCPUs (Intel Xeon)."]}}